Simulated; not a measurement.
{"formula": "NaCaAlF6·H2O", "space_group": "C2/c", "property": "refractive index and optical absorption", "method": {"name": "r²SCAN by independent particles, moved to HSE06's gap, without excitons, local fields, phonons or spin–orbit coupling", "program": "dft", "known_error": "In our tests on 54 crystals with direct gaps over 1.2 eV, it missed the refractive index measured below the gap by 3% on average, while Abbe numbers were about a quarter too high, and absorption near the edge was often only half the measured."}, "notes": ["The onsets share the error of HSE06's gap. In our tests on 19 crystals other than halides to which it gave over 6 eV, HSE06 missed the measured gap, mostly an edge of absorption, by 0.65 eV on average, and was usually too narrow.", "The remaining notes are on the crystal's structure and ground state.", "The gap of a halide in r²SCAN is typically 25 to 35% too narrow, by our tests."], "structure": {"cell": {"a": 12.086, "b": 10.375, "c": 9.834, "beta": 127.49}, "sites": [["Na", "8f", 0.1151, 0.1205, 0.4932], ["Ca", "4e", 0, 0.4232, 0.25], ["Ca", "4e", 0, 0.8168, 0.25], ["Al", "8f", 0.2225, 0.1238, 0.2555], ["O", "8f", 0.1098, 0.3766, 0.9296], ["H", "8f", 0.1231, 0.3913, 0.0365], ["H", "8f", 0.2028, 0.3836, 0.9597], ["F", "8f", 0.0879, 0.2403, 0.1978], ["F", "8f", 0.1023, 0.0013, 0.2235], ["F", "8f", 0.149, 0.1074, 0.0291], ["F", "8f", 0.1547, 0.499, 0.203], ["F", "8f", 0.1628, 0.2508, 0.7157], ["F", "8f", 0.2002, 0.3651, 0.5197]], "relaxed_in": "r²SCAN", "starting_structure": "a calculated one from the Materials Project"}, "values": {"refractive_index_at_long_wavelengths": 1.42, "electronic_permittivity": 2.01, "refractive_index_at_589_nm": 1.42, "refractive_index_at_589_nm_by_polarisation": {"along b": 1.42, "at 53° from c": 1.42, "at 16° from a": 1.43}, "birefringence_at_long_wavelengths": 0.017, "birefringence_at_589_nm": 0.017, "abbe_number": 120, "onset_of_direct_absorption_at_1_per_μm_eV": 9.17, "onset_above_band_gap_eV": 0.09, "onset_of_direct_absorption_at_10_per_μm_eV": 10.19, "direct_absorption_at_589_nm_per_μm": 0, "efficiency_of_an_ideal_solar_cell_0.5_μm_thick_by_direct_absorption_percent": 0.0}, "measured": ["Measured: refractive index 1.413 (pachnolite, single crystal, at 589 nm, optically anisotropic).", "Measured: size of the birefringence 0.009 (pachnolite, single crystal, at 589 nm)."], "ground_state": {"method": "r²SCAN", "program": "dft", "energy_above_hull_meV_per_atom": 0, "magnetic_order": "none"}, "notes_on_the_results": {"notes": ["Every transition is moved up by 1.31 eV, which makes the least direct gap 9.08 eV, as in HSE06. That is also its band gap.", "The transition across r²SCAN's least direct gap, at Γ, is allowed: its Kane energy 2|p|²/m is 1.44 eV, as a mean over polarisations.", "Some polarisation reaches 1 per μm at 9.09 eV, and at 9.86 eV all of them do, a spread of 0.77 eV. The first polarisation lies along b and the last at 10° from a, 90° apart.", "Up to 16 eV, the mean ε₂, smoothed by 0.1 eV, has a peak of 1.8 at 12.4 eV."]}, "run_times": {"this_property": ["HSE06 single point with band energies (48 atoms, 12 k-points, bands at 3 k-points): 32 s on 16 vCPUs (AMD EPYC).", "r²SCAN single point with independent-particle optics (48 atoms, 36 k-points, 304 bands, k·p interpolation between the k-points): 75 s on 16 vCPUs (AMD EPYC).", "r²SCAN single point with independent-particle optics (48 atoms, 36 k-points, 1 k-point for the optics, 118 empty bands): 21 s on 16 vCPUs (AMD EPYC).", "Together these used 34 vCPU-minutes."]}}